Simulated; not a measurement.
{"formula": "LiCaSnN", "space_group": "I4mm", "property": "relaxed structure and formation energy", "method": {"name": "r²SCAN", "program": "dft", "known_error": "On compounds other than oxides and halides in our tests, it missed measured formation enthalpies by 0.06 eV per atom and volumes by 1.6% on average. Its competing phases and elements may have used any of our builds. Put on one zero, their energies agreed within 0.13 meV per atom in nine of ten, but about one magnetic run in fifty ended in another state."}, "notes": ["A learned potential took the relaxation's first steps, and DFT finished it. No distortion of lower symmetry was looked for, except any that an order of spins or orbitals brings, so the crystal may be unstable against one.", "The values with spin–orbit coupling rest on a further run, with no atom moved. All the others leave it out.", "The hull is built from a list of measured and predicted phases of these elements, in the same method. Most of those were relaxed by a learned potential and then loosely by DFT, which in a few left the potential's cell as it was.", "The states at the Fermi level are averaged over about 0.1 eV.", "The formation energy is relative to bcc Li, fcc Ca, grey Sn and N₂ molecules.", "Our list of phases has no other structure of this formula, so none was compared."], "structure": {"cell": {"a": 3.56, "c": 11.003}, "sites": [["Li", "2a", 0, 0, 0], ["Ca", "2a", 0, 0, 0.3292], ["Sn", "2a", 0, 0, 0.6357], ["N", "2a", 0, 0, 0.8255]], "relaxed_in": "r²SCAN", "before_relaxation": {"source": "a calculated one from the Alexandria database", "space_group": "I4mm", "cell": {"a": 3.576, "c": 11.128}, "sites": [["Li", "2a", 0, 0, 0], ["Ca", "2a", 0, 0, 0.3293], ["Sn", "2a", 0, 0, 0.6346], ["N", "2a", 0, 0, 0.8244]]}}, "values": {"formation_energy_eV_per_atom": -0.675, "energy_above_hull_meV_per_atom": 0, "cohesive_energy_eV_per_atom": 3.6, "band_gap_eV": 0.0, "states_at_fermi_level_per_eV_per_atom": 0.22, "unenhanced_sommerfeld_coefficient_mJ_per_K2_per_mol_of_atoms": 0.52, "density_g_per_cm3": 4.28, "volume_Å3_per_atom": 17.43, "magnetic_order": "none", "formation_energy_with_spin_orbit_eV_per_atom": -0.674, "band_gap_with_spin_orbit_eV": 0.0, "states_at_fermi_level_with_spin_orbit_per_eV_per_atom": 0.22, "dimensions_of_bonding": 3, "is_polar": true, "nearest_neighbours_Å": {"Li–N": 1.92, "Sn–N": 2.09, "Ca–N": 2.52}, "neighbours": {"Li": "1 N at 1.92 Å and 4 Sn at 2.93 Å", "Ca": "4 N at 2.52 Å, 4 Li at 3.14 Å and 5 Sn (4 at 3.30 and 1 at 3.37 Å)", "Sn": "1 N at 2.09 Å, 4 Li at 2.93 Å and 5 Ca (4 at 3.30 and 1 at 3.37 Å)", "N": "1 Li at 1.92 Å, 1 Sn at 2.09 Å and 4 Ca at 2.52 Å [NLiSnCa₄ octahedron]"}, "shortest_distances_of_other_pairs_Å": {"Li–Li": 3.56, "Ca–Ca": 3.56, "Sn–Sn": 3.56}, "lowest_mixture_of_other_formulas": [{"formula": "Ca2SnN2", "space_group": "Cmce", "share_of_atoms": 0.625, "formation_energy_eV_per_atom": -0.824, "structure_is_from": "the Materials Project"}, {"formula": "Li7Sn3", "space_group": "P2_1/m", "share_of_atoms": 0.312, "formation_energy_eV_per_atom": -0.431, "structure_is_from": "the Materials Project"}, {"formula": "LiSn", "space_group": "I4_1/amd", "share_of_atoms": 0.062, "formation_energy_eV_per_atom": -0.329, "structure_is_from": "the Materials Project"}], "energy_above_that_mixture_meV_per_atom": -4}, "notes_on_the_results": {"notes": ["Through its 4 N, Ca shares edges with 4 Ca, and corners with 4 Ca (Ca–N–Ca 178°). That count leaves out Li and Sn.", "The relaxed crystal is itself among the listed phases, one from Alexandria.", "No moments survive from a start with parallel spins."]}, "run_times": {"relaxation_and_ground_state": ["The learned potential PET-MAD, first guess at the structure, which DFT may not use (4 atoms): 12 s on 4 vCPUs (AMD EPYC).", "r²SCAN single point, 3 runs (4 atoms): from 4 s (512 k-points, light settings) to 8 s (147 k-points, spin-polarised) on 4 vCPUs, summing to 17 s.", "r²SCAN relaxation, 2 runs (4 atoms): 8 s (512 k-points, 6 steps) and 21 s (3,087 k-points, 5 steps) on 4 vCPUs.", "r²SCAN single point with band energies (4 atoms, 800 k-points, bands at 283 k-points): 14 s on 4 vCPUs (Intel Xeon Platinum 8488C).", "r²SCAN single point with density of states (4 atoms, 1,944 k-points): 14 s on 4 vCPUs (Intel Xeon Platinum 8488C).", "r²SCAN+SOC single point with density of states (4 atoms, 1,944 k-points): 45 s on 4 vCPUs (Intel Xeon Platinum 8259CL).", "Together these used 8.7 vCPU-minutes."]}}